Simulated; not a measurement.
{"formula": "Pr2O3", "space_group": "P-3m1", "property": "relaxed structure and ground state", "method": {"name": "PBE", "program": "our DFT code", "in_general": "The crystal is relaxed with density functional theory in our DFT code, a plane-wave PAW code, using PBE, a GGA functional, with spin. DFT starts from a learned potential's guess (PET-MAD or PET-OMat) where that lies near the starting structure, and from the starting structure too where the guess goes far. A few collinear magnetic orders are tried wherever a moment survives, and the relaxation keeps the starting symmetry unless such an order lowers it. All this is at 0 K, for perfectly ordered crystals, without zero-point energy, spin–orbit coupling, a Hubbard U or long-range dispersion forces.", "caveats": ["Holding 4f in the core can leave false steps in formation energy against La and Lu, which keep it in the valence. We haven't measured them in PBE. A frozen 4f shell overstates the lanthanides' contraction. In our r²SCAN tests against measured cells, insulators' volumes were typically 2% too large with Pr or Nd and 1 to 2% too small with Dy to Tm, against 0.5% too large with Y, La or Lu.", "A structure of 1926 has it in P321. This is the accepted one, in P-3m1.", "Our PAW files hold the 4f electrons of Pr in the core, as those of a trivalent ion, so its 4f moments and levels are left out unless a method treats that shell by name."]}, "notes": ["Pr is calculated as trivalent, with its 4f electrons held in the core, so their moment and levels are left out. Its PAW file is pslibrary's, regenerated by Quantum ESPRESSO 7.5's atomic code with an added f projector that was set by agreement with VASP.", "Holding 4f in the core can leave false steps in formation energy against La and Lu, which keep it in the valence. We haven't measured them in PBE. A frozen 4f shell overstates the lanthanides' contraction. In our r²SCAN tests against measured cells, insulators' volumes were typically 2% too large with Pr or Nd and 1 to 2% too small with Dy to Tm, against 0.5% too large with Y, La or Lu."], "values": {"volume_Å3_per_atom": 16.26, "density_g_per_cm3": 6.74, "formation_energy_eV_per_atom": -3.232, "band_gap_eV": 3.74, "least_direct_gap_eV": 4.1, "magnetic_order_without_4f_moments": "none"}, "structure": {"cell": {"a": 3.907, "c": 6.15}, "sites": [["Pr", "2d", "1/3", "2/3", 0.2487], ["O", "1a", 0, 0, 0], ["O", "2d", "1/3", "2/3", 0.6445]], "relaxed_in": "PBE", "starting_structure": "a calculated one from the Materials Project", "before_relaxation": {"space_group": "P-3m1", "cell": {"a": 3.889, "c": 6.059}, "sites": [["Pr", "2d", "1/3", "2/3", 0.2472], ["O", "1a", 0, 0, 0], ["O", "2d", "1/3", "2/3", 0.6455]]}}, "notes_on_the_results": {"notes": ["Relaxed Pr₂O₃: space group P-3m1, 5 atoms in the primitive cell, 16.26 Å³ per atom, 6.74 g/cm³", "Neighbours: Pr has 7 O (3 at 2.35, 1 at 2.43 and 3 at 2.73 Å). O1 has 6 Pr at 2.73 Å. O2 has 4 Pr (3 at 2.35 and 1 at 2.43 Å). The shortest Pr–Pr distance is 3.80 Å.", "Formation energy: −3.232 eV per atom, from double hcp Pr (space group P6_3/mmc) and O₂ molecules.", "Magnetism: no moments survive from a start with parallel spins. Pr's 4f moment is left out, since its 4f electrons are held in the core.", "Band gap (PBE): 3.74 eV, indirect, from Γ to K. The least direct gap is 4.10 eV, at K."]}, "run_times": {"this_calculation": ["Our DFT code, PBE single point, 2 runs (5 atoms): 3 s (144 k-points, spin-polarised) and 4 s (450 k-points) on 4 vCPUs (AMD EPYC).", "Our DFT code, PBE relaxation (5 atoms, 144 k-points, 7 steps): 6 s on 4 vCPUs (AMD EPYC).", "Our DFT code, PBE single point with band energies, 2 runs (5 atoms, 144 k-points): 2 s (bands at 100 k-points) and 3 s (bands at 8 k-points) on 4 vCPUs.", "Together these used 72 vCPU-seconds."]}}